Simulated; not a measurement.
{"formula": "BaNi2Zn", "space_group": "R-3m", "property": "optical response and colour of a metal", "method": {"name": "r²SCAN", "program": "dft", "known_error": "In our tests on 21 metals, its reflectance near 633 nm missed the measured one by 4 percentage points in the median, but by 19 to 28 in copper, TiN and AuAl₂, and in an earlier test by 38 in VN."}, "notes": ["The spectrum is that of independent particles, without local fields or spin–orbit coupling. The free electrons' damping isn't calculated, but taken as 0.1 eV. The transitions between bands are smeared by 0.1 eV, and their lifetimes, which would smooth peaks and dips, are left out.", "A reflectance is a flat surface's at normal incidence, and the colour is that of its mirror reflection in daylight. They and ε are means over polarisations. The film is free-standing and has that mean ε, and the sunlight is AM1.5G. The sphere is far smaller than the wavelength, and a value for a range is a mean over photon energy. The dip is the lowest clear local minimum from 390 to 750 nm, and its place is only rough.", "The lowest plasmon is taken as the first energy at which ε₁ rises through zero with an ε₂ under 2, or under 5 if that zero is sharp. The strongest peak of energy loss can lie far higher. Over 8 eV ε₁ often grazes zero, so the plasmon can be many eV wide, and another zero could have counted. Its energy hasn't been tested against measurement."], "values": {"unscreened_plasma_energy_of_free_electrons_eV": 4.63, "least_unscreened_plasma_energy_over_polarisations_eV": 2.5, "polarisation_of_plasmon_and_onset": "across c", "lowest_plasmon_eV": 8.85, "interband_onset_eV": null, "reflectance_percent": {"450 nm": 55, "550 nm": 50, "633 nm": 52, "650 nm": 52}, "permittivity_at_633_nm": {"ε1": -1.1, "ε2": 14}, "dip_in_reflectance": {"wavelength_nm": 560, "reflectance_percent": 50}, "interband_ε2": {"0.5 eV": 23, "0.75 eV": 20, "1 eV": 16, "1.25 eV": 15, "1.5 eV": 18, "2 eV": 14, "3 eV": 9.5, "5 eV": 2.6}, "plasmonic_quality_−ε1/ε2_at_633_nm": 0.07, "colour_CIELAB": {"L*": 77, "a*": 2, "b*": -3, "C*": 3}, "sunlight_absorbed_by_an_opaque_piece_percent": 44, "daylight_through_a_10_nm_film_percent": 32, "width_of_hyperbolic_range_eV": 0.07, "absorption_of_a_small_sphere_in_water_um2_per_um3": {"400 to 700 nm": 20, "700 to 1350 nm": 6.2}, "mean_interband_ε2_from_800_to_2500_nm": 18}, "structure": {"cell": {"a": 4.203, "c": 16.172}, "sites": [["Ba", "3a", 0, 0, 0], ["Ni", "6c", 0, 0, 0.1803], ["Zn", "3b", 0, 0, 0.5]], "relaxed_in": "r²SCAN", "starting_structure": "a calculated one from the Open Quantum Materials Database"}, "ground_state": {"method": "r²SCAN", "program": "dft", "energy_above_hull_meV_per_atom": 0, "magnetic_order": "none"}, "notes_on_the_results": {"notes": ["The free electrons' plasma energy is 4.63 eV (5.4 across c and 2.5 along c). The plasmon is given for light polarised across c, where the crystal conducts best. That polarisation's ε₁ first rises through zero at 5.60 eV, but with an ε₂ of 2.1 that is too damped to count as a plasmon. With such a loss a zero counts only if its width is under a fifth of its energy, and this one's width is 1.69 eV. The lowest zero that is sharp, or has little loss, is the plasmon at 8.85 eV.", "Up to 8 eV, the mean ε₂ of the transitions between bands has local peaks of 18 at 1.5 eV and 5.2 at 6.2 eV. For light polarised across c, the ε₂ of the transitions between bands is already over 1 at 0.3 eV, the lowest energy that is looked at, so no onset is given. A clear window, in which it stays under 1 just above the plasmon, is looked for only where the plasmon lies under 5 eV.", "At 633 nm, by axis, ε is −4.8 + 14i across c and 6.4 + 15i along c. Depending on the polarisation, it reflects 56% across c and 44% along c, a contrast of 12 points.", "Between 0.5 and 5 eV, a small sphere of it in water absorbs with its most prominent peak at 4.44 eV, where its cross-section for each volume is 139 μm² per μm³ and ε is −2.9 + 2.6i for the polarisation that absorbs most. The sphere's plasmon needs ε₁ near −3.5 and a small ε₂.", "From 0.82 eV to 0.89 eV the crystal is hyperbolic: ε₁ is negative for one polarisation and positive for another, and in both larger in size than ε₂. The loss matters least at 0.83 eV, where ε is −30 + 29i across c and 8.5 + 7.9i along c. Its lower end is set by the positive ε₁, and just beyond it ε is 7.6 + 8.1i along c. Its upper end is set by the negative ε₁, and just beyond it ε is −26 + 26i across c."]}, "run_times": {"this_property": ["r²SCAN single point with independent-particle optics (4 atoms, 700 k-points, 40 empty bands, k·p interpolation between the k-points): 23 min on 4 vCPUs (AMD EPYC)."]}}